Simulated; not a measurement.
{"formula": "Li6Si2O7", "space_group": "P-42_1m", "property": "Seebeck coefficient against doping and temperature", "of": {"carriers": "electrons"}, "method": {"name": "Boltzmann equation at a constant relaxation time, on r²SCAN's bands with spin–orbit coupling", "program": "The DFT code and BoltzTraP2 26.3.1", "known_error": "In our only tests with gaps over 1 eV in r²SCAN, on three oxides and TiCoSb, whose gaps reach 2.2 eV, it fell short of all 14 measured coefficients, typically by a third."}, "notes": ["BoltzTraP2 interpolated the bands from 63 k-points that symmetry leaves distinct, and misses further points near the edges by about 3 meV.", "Each mass is that of one parabolic band with as many electrons and the same conductivity or Seebeck coefficient.", "The values without an axis are for grains of all orientations side by side.", "While one sign of carrier conducts, the coefficient depends on how the relaxation time changes with energy, and not on its length. The second set of values has scattering in proportion to the density of states, which in doped crystals missed measurements by more, nearly always falling short, and sometimes had the wrong sign.", "The highest power factor is sought among the dopings of 10¹⁷ to 10²¹ per cm³ that give the coefficient the carriers' own sign, and leave the Fermi level within 0.5 eV of the gap.", "Doping only moves the Fermi level in the static crystal's bands, which is crude at 10²¹ per cm³. Phonon drag and polarons are left out, and whether the crystal can be so doped or so heated isn't calculated.", "The remaining notes are on the crystal's structure and ground state.", "The gap in r²SCAN is typically 20 to 30% too narrow, by our tests."], "values": {"net_doping_per_cm3": [1e+18, 1e+19, 1e+20, 1e+21], "seebeck_coefficient_microvolt_per_K": {"300 K": [-438, -244, -87, -24], "600 K": [-528, -332, -150, -46], "900 K": [-582, -385, -197, -63]}, "seebeck_coefficient_with_scattering_by_density_of_states_microvolt_per_K": {"300 K": [-387, -199, -58, -14], "600 K": [-478, -283, -109, -24], "900 K": [-530, -333, -148, -31]}, "seebeck_coefficient_by_axis_microvolt_per_K": {"a": {"300 K": [-438, -245, -88, -26], "600 K": [-529, -332, -151, -48], "900 K": [-584, -386, -198, -65]}, "c": {"300 K": [-437, -243, -85, -19], "600 K": [-526, -329, -148, -38], "900 K": [-578, -381, -192, -56]}}, "conductivity_over_relaxation_time_1e18_per_ohm_m_s": {"300 K": [0.043, 0.43, 4.1, 35], "600 K": [0.041, 0.41, 4.0, 34], "900 K": [0.04, 0.4, 3.9, 34]}, "conductivity_over_relaxation_time_by_axis_1e18_per_ohm_m_s": {"a": {"300 K": [0.046, 0.46, 4.4, 39], "600 K": [0.044, 0.44, 4.3, 39], "900 K": [0.043, 0.43, 4.2, 38]}, "c": {"300 K": [0.037, 0.37, 3.5, 26], "600 K": [0.035, 0.35, 3.4, 26], "900 K": [0.033, 0.33, 3.2, 25]}}, "fermi_level_above_the_conduction_band_bottom_eV": {"300 K": [-0.07, 0.0, 0.11, 0.49], "600 K": [-0.19, -0.06, 0.09, 0.49], "900 K": [-0.33, -0.15, 0.06, 0.48]}, "conductivity_mass_in_electron_masses": {"300 K": [0.66, 0.66, 0.68, 0.82], "600 K": [0.68, 0.68, 0.7, 0.82], "900 K": [0.71, 0.71, 0.72, 0.84]}, "seebeck_mass_in_electron_masses": {"300 K": [0.65, 0.65, 0.66, 0.81], "600 K": [0.65, 0.65, 0.66, 0.76], "900 K": [0.66, 0.66, 0.67, 0.71]}, "highest_power_factor_over_relaxation_time_1e10_W_per_m_K2_s": {"300 K": 3.4, "600 K": 9.1, "900 K": 17}, "doping_at_that_power_factor_per_cm3": {"300 K": 5e+19, "600 K": 1e+20, "900 K": 3e+20}, "seebeck_coefficient_at_that_power_factor_microvolt_per_K": {"300 K": -129, "600 K": -137, "900 K": -130}, "gap_of_these_bands_eV": 5.59}, "structure": {"cell": {"a": 7.693, "c": 4.83}, "sites": [["Li", "4e", 0.1109, 0.6109, 0.1854], ["Li", "8f", 0.0827, 0.136, 0.2036], ["Si", "4e", 0.3558, 0.8558, 0.3212], ["O", "2c", 0, 0.5, 0.8157], ["O", "4e", 0.3692, 0.8692, 0.656], ["O", "8f", 0.0985, 0.1635, 0.7897]], "relaxed_in": "r²SCAN", "starting_structure": "a measured one from the Crystallography Open Database"}, "ground_state": {"method": "r²SCAN", "program": "dft", "energy_above_hull_meV_per_atom": 16, "magnetic_order": "none"}, "notes_on_the_results": {"notes": ["The bands have a gap of 5.59 eV, against a gap of 5.59 eV without spin–orbit coupling.", "Within 0.3 eV of their bottom, the conduction bands have minima at Γ (one valley)."]}, "run_times": {"this_property": ["r²SCAN+SOC single point with band energies, 3 runs (30 atoms, 45 k-points): from 20 s (bands at 24 k-points) to 38 s (bands at 62 k-points) on 16 vCPUs (AMD EPYC), summing to 80 s.", "BoltzTraP2, band interpolation and Boltzmann transport (30 atoms, 30 bands, 63 irreducible k-points): 6 s on 4 vCPUs (Intel Xeon).", "BoltzTraP2, band interpolation and search for valleys (30 atoms, 30 bands, 63 irreducible k-points): 2 s on 4 vCPUs (Intel Xeon).", "Together these used 22 vCPU-minutes."]}}